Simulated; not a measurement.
{"formula": "CdPo", "space_group": "F-43m", "property": "surface energy and work function", "of": {"face": "(1 0 0)", "termination": "half a plane of Cd, with Po at 1.68 Å beneath it as cut"}, "method": {"name": "r²SCAN+rVV10 on a slab", "program": "dft", "known_error": "In our r²SCAN tests, work functions were 0.2 eV too low on average and up to 0.7 (37 faces of 16 crystals), and five elements' mean surface energies within 21% of measurement; compounds' are untested."}, "notes": ["The surface stress is rough: in our test on one face of a metal, it went from 0.8 to 1.9 N/m with the mesh and the thickness.", "The cut leaves half of one plane on each side, and a face that ends in a whole plane can have very different values.", "The cut breaks 8.9 Cd–Po (2.90 Å) bonds per nm², for the two new faces together.", "The values leave out spin–orbit coupling.", "The remaining notes are on the crystal's structure and ground state.", "Nearly all the compounds of Po from which the hull is built are copies of like elements' compounds, so a missing competing phase is likelier than usual."], "caution": "Some of these results are doubtful; see the notes after them.", "values": {"surface_energy_J_per_m2": 0.34, "work_function_eV": null, "tensile_surface_stress_averaged_over_directions_N_per_m": 0.3, "outer_atoms_move_out_from_slab_middle_A": {"Cd": -1.67}}, "structure": {"cell": {"a": 6.706}, "sites": [["Cd", "4a", 0, 0, 0], ["Po", "4c", 0.25, 0.25, 0.25]], "relaxed_in": "r²SCAN+rVV10", "starting_structure": "a measured one from the Crystallography Open Database", "slab": {"atoms": 20, "thickness_A": 16.8, "surface_cell": {"a": 6.71, "b": 6.71, "gamma": 90.0}}}, "ground_state": {"method": "r²SCAN+rVV10", "program": "dft", "energy_above_hull_meV_per_atom": 0, "magnetic_order": "none"}, "notes_on_the_results": {"notes": ["The crystal has next to no gap, but the slab has one of 0.91 eV, and its Fermi level is taken at the middle of that. So its levels are unreliable, and aren't given as values.", "Relaxing moves Cd atoms by up to 1.7 Å, so the values are of a face that has rearranged, and may no longer end as it was cut.", "The atoms of so soft a crystal can stay where the learned potential left them, with forces under the limit, so the outer atoms' moves are unsure.", "The slab is bare and stoichiometric. A learned potential (PET-MAD) chose its cut and starting positions, from which r²SCAN+rVV10 relaxed it. A reconstruction may have been missed, and no other thickness was tried.", "The remaining notes are on the crystal's structure and ground state.", "The ground state's bands, in r²SCAN+rVV10, touch or overlap only slightly, and that functional can close a real gap."]}, "run_times": {"this_property": ["The learned potential PET-MAD, screening and relaxations of candidate slabs, 3 runs (at most 112 atoms): from 27 s (1 face) to 98 s (7 faces) on 16 vCPUs, summing to 2.6 min.", "r²SCAN+rVV10 relaxation in a fixed cell, 3 runs (cell with vacuum): from 2.4 min (8 atoms, 64 k-points, 5 steps) to 9.1 min (20 atoms, 36 k-points, 5 steps) on 16 vCPUs, summing to 16 min.", "r²SCAN+rVV10 single point, 2 runs (cell with vacuum): 97 s (14 atoms, 108 k-points) and 2.2 min (20 atoms, 81 k-points) on 16 vCPUs.", "r²SCAN+rVV10 single point, 4 runs: from 81 s (2 atoms, 3,024 k-points) to 2.8 min (4 atoms, 1,620 k-points) on 4 vCPUs (Intel Xeon), summing to 8.2 min.", "r²SCAN+rVV10 single point with band energies, 2 runs (cell with vacuum): 5.4 min (20 atoms, 81 k-points, bands at 16 k-points) and 5.4 min (14 atoms, 108 k-points, bands at 22 k-points) on 16 vCPUs (Intel Xeon).", "Together these used 9.4 vCPU-hours.", "These runs were for 3 cuts of its faces together."]}}